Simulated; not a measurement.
{"formula": "La4FeSb2S10", "space_group": "Pbcm", "property": "relaxed structure and ground state", "method": {"name": "revPBE", "program": "dft", "in_general": "The crystal is relaxed with density functional theory in a plane-wave PAW code, using revPBE, a GGA functional, with spin. DFT starts from a learned potential's guess (PET-MAD or PET-OMat) where that lies near the starting structure, and from the starting structure too where the guess goes far. A few collinear magnetic orders are tried wherever a moment survives, and the relaxation keeps the starting symmetry unless such an order lowers it. All this is at 0 K, for perfectly ordered crystals, without zero-point energy, spin–orbit coupling, a Hubbard U or long-range dispersion forces.", "caveats": ["The ground state's runs didn't search the filling of the open d or f shell, so a state of lower energy, perhaps with a gap, may have been missed."]}, "values": {"volume_Å3_per_atom": 23.25, "density_g_per_cm3": 4.94, "formation_energy_eV_per_atom": -1.335, "band_gap_eV": 0.06, "least_direct_gap_eV": 0.06, "magnetic_order": "ferromagnetic", "net_spin_moment_μB_per_formula_unit": 4.0, "largest_atomic_spin_moment_μB": 3.07}, "structure": {"cell": {"a": 15.278, "b": 7.739, "c": 13.371}, "sites": [["La", "4c", 0.1232, 0.25, 0], ["La", "4c", 0.6258, 0.25, 0], ["La", "4d", 0.1919, 0.6166, 0.25], ["La", "4d", 0.4387, 0.3777, 0.25], ["Fe", "4c", 0.377, 0.25, 0], ["Sb", "4d", 0.0356, 0.9514, 0.25], ["Sb", "4d", 0.2835, 0.0463, 0.25], ["S", "4d", 0.1253, 0.2354, 0.25], ["S", "4d", 0.3735, 0.7597, 0.25], ["S", "8e", 0.0452, 0.5737, 0.1046], ["S", "8e", 0.208, 0.5896, 0.6045], ["S", "8e", 0.2928, 0.0794, 0.6018], ["S", "8e", 0.4635, 0.0908, 0.1047]], "relaxed_in": "revPBE", "starting_structure": "a measured one from the Crystallography Open Database", "before_relaxation": {"space_group": "Pbcm", "cell": {"a": 15.066, "b": 7.59, "c": 13.341}, "sites": [["La", "4c", 0.1226, 0.25, 0], ["La", "4c", 0.627, 0.25, 0], ["La", "4d", 0.1897, 0.6206, 0.25], ["La", "4d", 0.4372, 0.377, 0.25], ["Fe", "4c", 0.3756, 0.25, 0], ["Sb", "4d", 0.0354, 0.9549, 0.25], ["Sb", "4d", 0.2842, 0.0488, 0.25], ["S", "4d", 0.125, 0.2397, 0.25], ["S", "4d", 0.3734, 0.7597, 0.25], ["S", "8e", 0.0436, 0.5775, 0.1047], ["S", "8e", 0.2082, 0.5843, 0.6052], ["S", "8e", 0.2897, 0.0763, 0.6024], ["S", "8e", 0.4647, 0.0863, 0.1049]]}}, "measured": ["Measured at an unlisted temperature: a = 15.066 Å, b = 7.590 Å and c = 13.341 Å (Zhao et al., Inorganic Chemistry, 2009; COD 4303798). The relaxed volume is 3.6% larger. In the measured cell, the relaxed fractional coordinates put every atom within 0.06 Å of its measured place."], "notes_on_the_results": {"notes": ["Relaxed La₄FeSb₂S₁₀: space group Pbcm, 68 atoms in the primitive cell, 23.25 Å³ per atom, 4.94 g/cm³", "Neighbours: La1 and La2 have 10 S at 3.10 to 3.34 Å. La3 has 8 S at 2.93 to 3.12 Å and 3 Sb (1 at 3.52, 1 at 3.61 and 1 at 3.70 Å). La4 has 8 S at 2.95 to 3.12 Å and 1 Sb at 3.49 Å. Fe has 4 S at 2.29 Å [FeS₄ tetrahedron, angles 106 to 112°]. Sb1 has 8 S (3 at 2.49 to 2.59 and 5 at 2.97 to 3.51 Å) and 1 La at 3.52 Å. Sb2 has 4 S (2 at 2.49, 1 at 2.61 and 1 at 2.83 Å) and 1 La at 3.49 Å [SbS₄, all to one side, with angles of 80, 83, 103 and 153°; 2 more S at 3.39 Å]. S1 has 3 Sb (1 at 2.59, 1 at 2.83 and 1 at 2.97 Å) and 3 La (1 at 3.12 and 2 at 3.34 Å). S2 has 1 Sb at 2.61 Å and 5 La at 2.99 to 3.34 Å. S3 has 1 Sb at 2.49 Å and 3 La (1 at 2.98, 1 at 3.11 and 1 at 3.23 Å). S4 has 2 Sb at 2.49 and 3.29 Å and 3 La (1 at 3.00, 1 at 3.15 and 1 at 3.25 Å). S5 and S6 have 1 Fe at 2.29 Å and 4 La at 2.93 to 3.28 Å. The shortest La–Fe distance is 3.61 Å, Sb–Sb 3.86 Å and Fe–Sb 3.96 Å.", "Formation energy: −1.335 eV per atom, from double hcp La (space group P6_3/mmc), ferromagnetic bcc Fe (space group Im-3m), rhombohedral Sb (space group R-3m) and orthorhombic S₈ (space group Fddd).", "Magnetism: undecided, since the lowest states are too close to rank with confidence. One has opposed spins and no net moment, and the results here are for another, which is ferromagnetic, with a net moment of 4.00 μB per formula unit (μ₀M = 0.118 T). The moments within atomic spheres, whose radii are about 0.4 of each atom's shortest bond and so grow with it, are Fe 3.07, S5 0.08, S6 0.09 μB.", "This is the lowest state found from 16 collinear starts. On the structure relaxed from parallel spins, rougher runs with fewer k-points give the states these energies in meV per Fe, by the share of Fe–Fe pairs that are opposed: parallel, 0; none at 5.39 Å, none at 6.69 Å and all at 12.15 Å, +0.2; all at 5.39 Å, none at 6.69 Å and none at 12.15 Å, +1.8; half at 5.39 Å, none at 6.69 Å and half at 12.15 Å, +1.9. With the full k-points, and relaxed only where that promised a gain, the best other state lies 0.2 meV per Fe higher. The list leaves out further states, from +1.9 up.", "Band gap (revPBE): 0.06 eV, direct, at a point near k = (0, 0.33, 0). Both edges belong to the minority spin. The conduction bands are as low at the zone-boundary point k = (0, 0.5, 0), to within 0.01 eV. Here k is in the reciprocal axes of the conventional cell."]}, "run_times": {"this_calculation": ["The learned potential PET-OMat, first guess at the structure, which DFT may not use (68 atoms): 11 s on 4 vCPUs (AMD EPYC).", "revPBE single point, 20 runs: from 25 s (68 atoms, 24 k-points, light settings) to 5.4 min (136 atoms, 16 k-points, spin-polarised, light settings) on 16 vCPUs, summing to 35 min.", "revPBE relaxation (68 atoms, 45 k-points, spin-polarised, 8 steps): 5.9 min on 16 vCPUs (AMD EPYC).", "revPBE single point with band energies, 2 runs (68 atoms, 60 k-points, spin-polarised): 2.4 min (bands at 12 k-points) and 3.3 min (bands at 55 k-points) on 16 vCPUs.", "Together these used 13 vCPU-hours."]}}